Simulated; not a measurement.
{"formula": "PdSeO4", "space_group": "C2/c", "property": "point defect", "of": {"defect": "Pd vacancy"}, "method": {"name": "HSE06 supercell at one k-point, with the atoms held where r²SCAN left them after a search in PBEsol, and corrected for its size", "program": "VASP 6.6.1, with our DFT code for the band gap and the permittivities, and pydefect 0.10.1 for the correction", "known_error": "This sort of defect wasn't checked systematically, but donors' levels deeper than 0.1 eV were 0.3 eV from measured ones on average, and anion vacancies' 0.5 eV; it binds localised holes less deeply than our study in r²SCAN, by up to 2 eV in the widest gaps."}, "notes": ["Charges from +2 to −2 were calculated, in a supercell of 48 atoms whose images lie 9.9 Å apart. There, at one mean-value k-point, away from Γ, VASP relaxed 23 defect structures with PBEsol, and then, with r²SCAN, the best at each charge that the defect held. A relaxation stops, often at its first step in the second functional, once it is predicted to gain under 4 meV more in the first or 8 meV in the second, and that gain is counted. One that runs out of steps may have up to 50 meV left. The size correction (after Kumagai and Oba) uses a static permittivity of 4.9 to 6.6 by axis.", "At a charge of 0 or above, the vacancy's holes can bond the anions around it in many ways. So further starting structures brought those anions together, or moved one towards the empty site. The most promising new structures, if any, were also relaxed in r²SCAN, and count where it finds them clearly lower. A still lower one isn't ruled out.", "In such a compound of Pd, HSE06's gap may be too wide as well as too narrow, and the levels' depths err with it.", "The remaining notes are on the crystal's structure and ground state.", "In our tests on compounds of Rh, Ir, Pd, Pt or Au with oxygen or a halogen, the gap in r²SCAN was typically 30 to 50% narrower than HSE06's, which may itself be too wide."], "caution": "The crystal's structure or ground state is in some doubt; see the notes after the results.", "values": {"host_band_gap_eV": 3.3, "stable_charges": [0, -1, -2], "further_charges_may_be_stable": true, "transition_levels": [{"charges": "0/-1", "above_valence_band_eV": null, "below_conduction_band_eV": null}, {"charges": "-1/-2", "above_valence_band_eV": 1.69, "below_conduction_band_eV": 1.62}]}, "structure": {"cell": {"a": 7.961, "b": 5.883, "c": 7.925, "beta": 96.81}, "sites": [["Pd", "4c", 0.25, 0.25, 0], ["Se", "4e", 0, 0.0712, 0.25], ["O", "8f", 0.0186, 0.2311, 0.0799], ["O", "8f", 0.1766, 0.0809, 0.7827]], "relaxed_in": "r²SCAN", "starting_structure": "a calculated one from the Materials Project"}, "ground_state": {"method": "r²SCAN", "program": "our DFT code", "energy_above_hull_meV_per_atom": 77, "magnetic_order": "none"}, "notes_on_the_results": {"notes": ["VASP then ran HSE06 on two of the defect's structures and on the perfect cell, with the atoms held. Those are the states that were stable in r²SCAN or might become so, and the hybrid hasn't tested any other charge. The valence-band top is the perfect cell's highest level, moved by r²SCAN's step from its k-point to the true top, and the gap of 3.3 eV is HSE06's by our DFT code.", "As the Fermi level rises through the gap, the defect's charge goes from 0 to −1, then −2. (0/−1) isn't settled: at a charge of 0, a further hole may well be held like the one before it, but this method can't show by how much. (−1/−2) lies 1.69 eV above the valence-band top and 1.62 eV below the conduction-band bottom. It isn't known whether the defect can turn positive.", "Counting from the valence-band top, the study from r²SCAN's energies, in the same gap, has (0/−1) not settled; (−1/−2) at 2.08 eV. That study's energy at a charge of −1 isn't plain r²SCAN's, whose self-interaction tends to spread a carrier. The trapped hole's energy is taken from its orbital, as calculated in the same structure without that carrier.", "At a charge of −2, its 4 nearest O (at first 2.02 Å away) move by up to 0.2 Å outwards. At a charge of −1, with one unpaired electron and 62% of the atoms' spin on one Pd, its 4 nearest O (at first 2.02 Å away) move by 0.1 to 0.5 Å outwards.", "With self-interaction taken out, the study in r²SCAN traps a hole 2.08 eV from the valence-band top, at a charge of −1. Methods can differ by half an eV or more on such a carrier, even on one structure.", "The remaining notes are on the crystal's structure and ground state.", "Learned potentials relaxed some other structures of this formula and put them higher, and DFT didn't calculate them, so one may still be lower."]}, "run_times": {"this_property": ["Our DFT code, r²SCAN single point (12 atoms, 48 k-points): 10 s on 4 vCPUs (Intel Xeon Platinum 8488C).", "Our DFT code, HSE06 single point with band energies (12 atoms, 48 k-points, bands at 6 k-points): 73 s on 16 vCPUs (AMD EPYC).", "Our DFT code, r²SCAN single point with band energies (12 atoms, 108 k-points, bands at 4 k-points): 9 s on 4 vCPUs (AMD EPYC).", "Our DFT code, r²SCAN DFPT Γ-point phonons, permittivity and Born charges with their ground state (12 atoms, 96 k-points, further k-points of its own for the field's response): 41 s on 16 vCPUs (Intel Xeon).", "pydefect, finite-size charge corrections, 31 runs: 2 to 4 s each on 4 vCPUs, summing to 84 s.", "Its runs, timed or not, include those on the perfect crystal, and the semilocal search for the defect's structures."]}}